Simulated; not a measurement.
{"formula": "Mg2SnS4", "space_group": "Pnma", "property": "Seebeck coefficient against doping and temperature", "of": {"carriers": "holes"}, "method": {"name": "Boltzmann equation at a constant relaxation time, on HSE06's bands with spin–orbit coupling, as our own script fitted them to its levels and r²SCAN's", "program": "The DFT code and BoltzTraP2 26.3.1", "known_error": "In our only tests with gaps over 1 eV in r²SCAN, on three oxides and TiCoSb, whose gaps reach 2.2 eV, it fell short of all 14 measured coefficients, typically by a third. Our checks add no k-points between the lines that a note describes, so a value can occasionally be off by several times what they show, above all where many bands cross near an edge, as in a supercell."}, "notes": ["Each mass is that of one parabolic band with as many holes and the same conductivity or Seebeck coefficient.", "The values without an axis are for grains of all orientations side by side.", "While one sign of carrier conducts, the coefficient depends on how the relaxation time changes with energy, and not on its length. The second set of values has scattering in proportion to the density of states, which in doped crystals missed measurements by more, nearly always falling short, and sometimes had the wrong sign.", "Doping only moves the Fermi level in the static crystal's bands, which is crude at 10²¹ per cm³. Phonon drag and polarons are left out, and whether the crystal can be so doped or so heated isn't calculated.", "The remaining notes are on the crystal's structure and ground state.", "The gap in r²SCAN is typically 20 to 30% too narrow, by our tests."], "caution": "Some of these results are doubtful; see the notes after them.", "values": {"net_doping_per_cm3": [1e+18, 1e+19, 1e+20, 1e+21], "seebeck_coefficient_microvolt_per_K": {"300 K": [608, 413, 236, 92], "600 K": [727, 529, 334, 154], "900 K": [778, 580, 382, 192]}, "seebeck_coefficient_with_scattering_by_density_of_states_microvolt_per_K": {"300 K": [492, 298, 136, 58], "600 K": [635, 437, 249, 99], "900 K": [704, 505, 310, 133]}, "seebeck_coefficient_by_axis_microvolt_per_K": {"a": {"300 K": [573, 378, 207, 79], "600 K": [702, 504, 311, 141], "900 K": [763, 565, 368, 183]}, "b": {"300 K": [647, 451, 267, 99], "600 K": [744, 546, 349, 159], "900 K": [786, 588, 390, 195]}, "c": {"300 K": [631, 434, 247, 97], "600 K": [738, 539, 343, 161], "900 K": [785, 587, 389, 197]}}, "conductivity_over_relaxation_time_1e18_per_ohm_m_s": {"300 K": [0.016, 0.16, 1.5, 15], "600 K": [0.014, 0.14, 1.4, 13], "900 K": [0.013, 0.13, 1.3, 12]}, "conductivity_over_relaxation_time_by_axis_1e18_per_ohm_m_s": {"a": {"300 K": [0.023, 0.23, 2.0, 15], "600 K": [0.016, 0.16, 1.5, 13], "900 K": [0.013, 0.13, 1.3, 11]}, "b": {"300 K": [0.015, 0.15, 1.5, 18], "600 K": [0.016, 0.16, 1.6, 17], "900 K": [0.015, 0.15, 1.5, 15]}, "c": {"300 K": [0.011, 0.11, 1.1, 11], "600 K": [0.011, 0.11, 1.1, 10], "900 K": [0.0099, 0.099, 0.99, 9.5]}}, "fermi_level_below_the_valence_band_top_eV": {"300 K": [-0.11, -0.05, 0.02, 0.13], "600 K": [-0.29, -0.17, -0.05, 0.11], "900 K": [-0.5, -0.32, -0.14, 0.07]}, "conductivity_mass_in_electron_masses": {"300 K": [1.7, 1.8, 1.8, 1.9], "600 K": [2.0, 2.0, 2.0, 2.1], "900 K": [2.2, 2.2, 2.2, 2.4]}, "seebeck_mass_in_electron_masses": {"300 K": [2.4, 2.5, 2.8, 3.3], "600 K": [3.1, 3.1, 3.1, 3.2], "900 K": [3.0, 3.0, 3.0, 3.0]}, "highest_power_factor_over_relaxation_time_1e10_W_per_m_K2_s": {"300 K": 13, "600 K": 32, "900 K": 44}, "doping_at_that_power_factor_per_cm3": {"300 K": 6e+20, "600 K": 1e+21, "900 K": 1e+21}, "seebeck_coefficient_at_that_power_factor_microvolt_per_K": {"300 K": 124, "600 K": 154, "900 K": 192}, "gap_of_these_bands_eV": 3.23}, "structure": {"cell": {"a": 13.011, "b": 7.541, "c": 6.242}, "sites": [["Mg", "4a", 0, 0, 0], ["Mg", "4c", 0.2306, 0.25, 0.4987], ["Sn", "4c", 0.41, 0.25, 0.9247], ["S", "4c", 0.0752, 0.25, 0.7511], ["S", "4c", 0.4078, 0.25, 0.3036], ["S", "8d", 0.1683, 0.5041, 0.2428]], "relaxed_in": "r²SCAN", "starting_structure": "a calculated one from the Materials Project"}, "ground_state": {"method": "r²SCAN", "program": "dft", "energy_above_hull_meV_per_atom": 10, "magnetic_order": "none"}, "notes_on_the_results": {"notes": ["The bands are r²SCAN's, corrected by a fit to HSE06's own levels at 35 k-points. Near the edges the fit misses a point that is left out of it by about 7 meV, on average.", "The bands have a gap of 3.23 eV, against a gap of 2.66 eV in r²SCAN with spin–orbit coupling.", "The sums count the calculated bands' states within 1.2 eV of the band edges, with BoltzTraP2's limit on the Fermi function's argument (fd._FD_XMAX) set to 60. For the second set, our script finds the mean squared velocity at each energy in bins of 0.005 meV, on up to eight randomly shifted k-meshes.", "BoltzTraP2 interpolated the bands from 468 k-points that symmetry leaves distinct, and misses further points near the edges by about 2 meV. The crystal's lattice planes lie up to 13.0 Å apart, so each k-point near a band edge was put on a line of 16 across the zone, at right angles to those planes. As a check, the sums were repeated with lines of half as many, and with a Fourier series that is smoother from one line to the next, each time with other random shifts. That changes the given tables of Seebeck coefficients and conductivities by 5% or less, with a coefficient's size taken as at least 86 μV/K and at most 500.", "The highest power factor is sought among the dopings of 10¹⁷ to 10²¹ per cm³ that give the coefficient the carriers' own sign, and leave the Fermi level within 0.5 eV of the gap. At 600 and 900 K it is still rising at one of those limits."]}, "run_times": {"this_property": ["r²SCAN+SOC single point with band energies, 7 runs (28 atoms, 18 k-points): from 19 s (bands at 4 k-points) to 73 s (bands at 54 k-points) on 16 vCPUs (AMD EPYC), summing to 4.7 min.", "Gaussian-process model of a hybrid's correction to the bands, 3 runs: 2 s each on 4 vCPUs (AMD EPYC), summing to 6 s.", "HSE06+SOC single point with band energies, 5 runs (28 atoms, 8 k-points, bands at 6 k-points, light settings): 1.7 to 2.1 min each on 32 vCPUs (AMD EPYC), summing to 9.4 min.", "r²SCAN+SOC single point with band energies, 6 runs (28 atoms, 18 k-points): from 73 s (bands at 60 k-points) to 16 min (bands at 59 k-points) on 16 vCPUs (Intel Xeon), summing to 29 min.", "BoltzTraP2, band interpolation and Boltzmann transport, 3 runs (28 atoms, 24 bands): from 14 s (252 irreducible k-points) to 20 s (468 irreducible k-points) on 4 vCPUs (AMD EPYC), summing to 52 s.", "Together these used 14 vCPU-hours."]}}